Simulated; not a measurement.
{"formula": "YSc2Ga9", "space_group": "P4/mmm", "property": "optical response and colour of a metal", "method": {"name": "r²SCAN", "program": "dft", "known_error": "In our tests on 21 metals, its reflectance near 633 nm missed the measured one by 4 percentage points in the median, but by 19 to 28 in copper, TiN and AuAl₂, and in an earlier test by 38 in VN."}, "notes": ["The spectrum is that of independent particles, without local fields or spin–orbit coupling. The free electrons' damping isn't calculated, but taken as 0.1 eV. The transitions between bands are smeared by 0.1 eV, and their lifetimes, which would smooth peaks and dips, are left out.", "A reflectance is a flat surface's at normal incidence, and the colour is that of its mirror reflection in daylight. They and ε are means over polarisations. The film is free-standing and has that mean ε, and the sunlight is AM1.5G. The sphere is far smaller than the wavelength, and a value for a range is a mean over photon energy.", "The lowest plasmon is taken as the first energy at which ε₁ rises through zero with an ε₂ under 2, or under 5 if that zero is sharp. The strongest peak of energy loss can lie far higher. Over 8 eV ε₁ often grazes zero, so the plasmon can be many eV wide, and another zero could have counted. Its energy hasn't been tested against measurement."], "values": {"unscreened_plasma_energy_of_free_electrons_eV": 6.41, "polarisation_of_plasmon_and_onset": "none, as they are those of the mean ε", "lowest_plasmon_eV": 14.46, "interband_onset_eV": null, "reflectance_percent": {"450 nm": 70, "550 nm": 71, "633 nm": 68, "650 nm": 68}, "permittivity_at_633_nm": {"ε1": -10, "ε2": 37}, "interband_ε2": {"0.5 eV": 53, "0.75 eV": 20, "1 eV": 16, "1.25 eV": 33, "1.5 eV": 44, "2 eV": 36, "3 eV": 14, "5 eV": 8.8}, "plasmonic_quality_−ε1/ε2_at_633_nm": 0.28, "colour_CIELAB": {"L*": 87, "a*": -2, "b*": 0, "C*": 2}, "sunlight_absorbed_by_an_opaque_piece_percent": 30, "daylight_through_a_10_nm_film_percent": 11, "width_of_hyperbolic_range_eV": 0.0, "absorption_of_a_small_sphere_in_water_um2_per_um3": {"400 to 700 nm": 9.6, "700 to 1350 nm": 3.8}, "mean_interband_ε2_from_800_to_2500_nm": 29}, "structure": {"cell": {"a": 4.135, "c": 12.381}, "sites": [["Y", "1a", 0, 0, 0], ["Sc", "2g", 0, 0, 0.3383], ["Ga", "1c", 0.5, 0.5, 0], ["Ga", "2e", 0, 0.5, 0.5], ["Ga", "2h", 0.5, 0.5, 0.3356], ["Ga", "4i", 0, 0.5, 0.1753]], "relaxed_in": "r²SCAN", "starting_structure": "a calculated one from the Alexandria database"}, "ground_state": {"method": "r²SCAN", "program": "dft", "energy_above_hull_meV_per_atom": 21, "magnetic_order": "none"}, "notes_on_the_results": {"notes": ["The mean ε₁ first rises through zero at 1.14 eV, but with an ε₂ of 27 that is too damped to count as a plasmon. The lowest zero that is sharp, or has little loss, is the plasmon at 14.46 eV.", "Up to 8 eV, the mean ε₂ of the transitions between bands has a local peak of 45 at 1.6 eV. It is already over 1 at 0.3 eV, the lowest energy that is looked at, so no onset is given. A clear window, in which it stays under 1 just above the plasmon, is looked for only where the plasmon lies under 5 eV.", "Between 0.5 and 5 eV, a small sphere of it in water absorbs with its most prominent peak at 1.08 eV, where its cross-section for each volume is 5.0 μm² per μm³ and ε is −5.7 + 23i for the polarisation that absorbs most. By 5 eV that cross-section has risen further, to 57. The sphere's plasmon needs ε₁ near −3.5 and a small ε₂."]}, "run_times": {"this_property": ["r²SCAN single point with independent-particle optics (12 atoms, 288 k-points, 156 bands, k·p interpolation between the k-points): 2.0 min on 4 vCPUs (AMD EPYC)."]}}